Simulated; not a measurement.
{"series": "Ti(N(CH3)2)2(Cp)* (Cp is cyclopentadienyl, C5H5), on the clean faces of conductors", "what_changes": "the face", "about": "These values are gathered from the members' own records, and the series may have further members that aren't given here. A pair of members is compared in the methods that have both. The methods disagree on it if two put it in opposite orders, each by more than any stated margin, and it's otherwise too close to tell if one is within that margin. Signs are counted likewise. A percentage is null where the mean size is within the margin. Agreement between methods doesn't show that they're right.", "quantities": [{"quantity": "the energy of Ti(solid) + 9 CH4(g) + 2 NH3(g) → Ti(N(CH3)2)2(Cp)* + 12.5 H2(g), in eV", "methods_and_checks": ["Plane-wave PAW DFT. rev-vdW-DF2 made the structures and vibrations, from starts that learned potentials proposed, and r²SCAN+rVV10, optB88-vdW and RPBE are single points on those structures. optB88-vdW is close kin to rev-vdW-DF2, so their agreement shows little, and RPBE has no dispersion, so it binds large fragments too weakly. A star marks what is adsorbed. Each fragment is alone in its cell on a clean face, where a film that grows is crowded and rough. Energies are electronic, with no zero-point energy unless they say so. Against 9 binding energies of H, O and small molecules on Ru, Rh and Ir, derived from measurements, the mean absolute error was 0.33 eV (29% of the mean size) in rev-vdW-DF2, 0.49 (43%) in r²SCAN+rVV10, 0.33 (29%) in optB88-vdW and 0.29 (25%) in RPBE. In rev-vdW-DF2, all of them were too strong. RPBE's error is mostly that of NH₃ and two alkanes, which it binds too weakly or not at all. In rev-vdW-DF2, 7 differences between them of over 0.2 eV (0.61 on average) were 25% off, and 100% had the right sign. So rev-vdW-DF2 missed our pass mark (0.2 eV and 25%, with differences under 50% off and 85% right in sign). Trends between faces are barely tested. No measured case had a halogen, a precursor or a large ligand, or was on Mo or a compound. In all 26 whole reactions that were checked against tabulated enthalpies (of metal halides, carbonyls and RuO₄), all four methods put the way from the gaseous precursor to the film too far uphill, by a mean 1.6 to 1.9 eV a molecule (47% to 57% of the mean size). Their spread doesn't show this error, and how it's shared among the steps is unknown."], "members": [{"member": "Al₃Ti(110)", "note": "It has a moment in r²SCAN+rVV10 that differs from rev-vdW-DF2's by over 2 μB, so that energy may include the slab's own magnetism.", "rev-vdW-DF2": 5.96, "r²SCAN+rVV10": 6.85, "optB88-vdW": 5.7, "RPBE": 9.55}, {"member": "C49-TiSi₂(021)", "note": "In DFT 1 of its 4 starts didn't stay whole, and the lowest of those became Ti(N(CH3)2)(Cp)* + N(CH3)2*, so this minimum may be a high and short-lived one, whose energy is no guide to how strongly the face binds it.", "rev-vdW-DF2": 5.91, "r²SCAN+rVV10": 6.74, "optB88-vdW": 5.72, "RPBE": 9.8}, {"member": "C54-TiSi₂(111)", "rev-vdW-DF2": 6.15, "r²SCAN+rVV10": 7.16, "optB88-vdW": 5.86, "RPBE": 9.93}, {"member": "C54-TiSi₂(131)", "rev-vdW-DF2": 4.44, "r²SCAN+rVV10": 5.32, "optB88-vdW": 4.17, "RPBE": 8.44}, {"member": "TiN(100)", "rev-vdW-DF2": 5.62, "r²SCAN+rVV10": 6.33, "optB88-vdW": 5.18, "RPBE": 9.93}, {"member": "TiSi(210)", "rev-vdW-DF2": 5.67, "r²SCAN+rVV10": 6.64, "optB88-vdW": 5.41, "RPBE": 9.69}, {"member": "γ-TiAl(110)", "rev-vdW-DF2": 5.79, "r²SCAN+rVV10": 6.71, "optB88-vdW": 5.52, "RPBE": 9.35}], "agreement": {"margin": 0.05, "all methods but RPBE": {"on_each_member's_sign": {"agree": 7, "disagree": 0}, "on_each_pair's_order": {"agree": 18, "disagree": 0, "too_close_to_tell": 3}}, "all methods": {"on_each_member's_sign": {"agree": 7, "disagree": 0}, "on_each_pair's_order": {"agree": 12, "disagree": 7, "too_close_to_tell": 2}}, "r²SCAN+rVV10 against rev-vdW-DF2": {"on_each_member's_sign": {"agree": 7, "disagree": 0}, "on_each_pair's_order": {"agree": 18, "disagree": 0, "too_close_to_tell": 3}, "mean_difference": 0.887, "mean_absolute_difference_as_percent_of_the_mean_size": 15.7, "mean_absolute_difference_in_changes_between_members_as_percent_of_their_mean_size": 20.2}, "optB88-vdW against rev-vdW-DF2": {"on_each_member's_sign": {"agree": 7, "disagree": 0}, "on_each_pair's_order": {"agree": 19, "disagree": 0, "too_close_to_tell": 2}, "mean_difference": -0.283, "mean_absolute_difference_as_percent_of_the_mean_size": 5.0, "mean_absolute_difference_in_changes_between_members_as_percent_of_their_mean_size": 13.6}, "RPBE against rev-vdW-DF2": {"on_each_member's_sign": {"agree": 7, "disagree": 0}, "on_each_pair's_order": {"agree": 13, "disagree": 5, "too_close_to_tell": 3}, "mean_difference": 3.88, "mean_absolute_difference_as_percent_of_the_mean_size": 68.7, "mean_absolute_difference_in_changes_between_members_as_percent_of_their_mean_size": 55.0}}}]}